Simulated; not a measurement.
{"formula": "Rb2PaSi3O9", "space_group": "P6_3/m", "property": "Bader charges", "method": {"name": "r²SCAN, with Bader's analysis of the density", "program": "our DFT code", "known_error": "In our tests on over 100 crystals, our DFT code's and VASP's mean charges of an element differed by 0.01 e in the median, and by about 0.3 e at most, in perchlorates, where our DFT code's match a calculation with all the electrons."}, "notes": ["Sites are numbered by element in the order of the structure's list, and are given only where an element's atoms differ by 0.05 e or more.", "A Bader charge is not an oxidation state: in a salt it's usually smaller, and in an alloy it also counts how the atoms share the space.", "Our own script averages the atoms' charges, and gives any maximum of the density on a bond between two like atoms of a non-metal or metalloid to those atoms.", "The values leave out spin–orbit coupling.", "The remaining notes are on the crystal's structure and ground state.", "Few compounds of Pa have been made, so a missing competing phase is likelier than usual.", "A partly filled 5f shell has several states in r²SCAN, and a calculation can end in one that is up to 0.1 eV per atom above the lowest, with another gap and another ranking of the magnetic orders.", "r²SCAN puts the filled 5f levels of protactinium too high and the empty ones too low, so the real gap may be much wider than r²SCAN's, as it was by 1.5 to 2 eV in our tests of three dioxides.", "With spin–orbit coupling a gap in r²SCAN is usually too narrow, so it needn't be nearer the real one than the gap without.", "r²SCAN can choose the wrong magnetic order, or give one to a crystal that really has none."], "caution": "The crystal's structure or ground state is in some doubt; see the notes after the results.", "structure": {"cell": {"a": 7.261, "c": 10.598}, "sites": [["Rb", "4f", "1/3", "2/3", 0.0567], ["Pa", "2b", 0, 0, 0], ["Si", "6h", 0.3986, 0.1323, 0.25], ["O", "6h", 0.4918, 0.3911, 0.25], ["O", "12i", 0.0293, 0.7584, 0.6216]], "relaxed_in": "r²SCAN", "starting_structure": "a guess, made by putting other elements into another crystal's structure, and relaxing or resizing it with learned potentials"}, "values": {"mean_charges_e": {"Rb": 0.89, "Pa": 2.79, "Si": 3.32, "O": -1.61}, "charges_of_unlike_sites_e": {"O1": -1.7, "O2": -1.57}, "mean_basin_volumes_Å3": {"Rb": 27.4, "Pa": 18.0, "Si": 2.8, "O": 17.9}}, "ground_state": {"method": "r²SCAN", "program": "our DFT code", "energy_above_hull_meV_per_atom": 0, "magnetic_order": "antiferromagnetic", "kind_of_order_is_decided_in_this_method": false}, "notes_on_the_results": {"notes": ["The remaining notes are on the crystal's structure and ground state.", "The ground state's moments on protactinium are the spins alone, without the orbital moments that spin–orbit coupling brings. The real moments on protactinium, and their order, may be quite different, or they may vanish.", "The magnetic order is undecided, since the lowest states are too close to rank with confidence."]}, "run_times": {"this_property": ["Our DFT code, r²SCAN single point with Bader charges (30 atoms, 100 k-points, spin-polarised): 55 s on 16 vCPUs (Intel Xeon)."]}}